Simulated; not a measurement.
{"formula": "Ba3Dy2O5Cl2", "space_group": "I4/mmm", "property": "dielectric response", "method": {"name": "r²SCAN perturbation theory, at 0 K", "program": "our DFT code", "known_error": "In our tests against measurements, in r²SCAN, electronic permittivities of main-group and closed-shell compounds were typically 4% too high (65 crystals); in oxides with 4f in the core, three electronic ones were within 7%."}, "notes": ["The indices and the reflectance, at normal incidence, hold well below the gap and above the vibrations, and the polarisability is by Clausius and Mossotti's relation. A single permittivity is a mean over directions, and the single index and the reflectance follow from the mean electronic permittivity. The principal indices are listed lowest first, and the birefringence is their spread.", "Tensors have x along a and y in the plane of a and b, and a Born tensor is that of the atom at its site's listed position, with a row for each direction of the field. An element's sites are numbered in the structure's order.", "The listed frequencies are harmonic, at Γ and transverse, with each degenerate set given once, and a negative one is imaginary. Stability away from Γ wasn't calculated.", "The remaining notes are on the crystal's structure and ground state.", "Dy is calculated as trivalent, with its 4f electrons held in the core, so their moment and levels are left out. Its PAW file is pslibrary's, regenerated with an added f projector that was set by agreement with VASP.", "The gap in r²SCAN is usually too narrow, but the 4f levels that are left out, above all Pr's and Tb's, can really lie inside a wide gap, and make the real one narrower still."], "caution": "Some of these results are doubtful; see the notes after them.", "structure": {"cell": {"a": 4.423, "c": 24.914}, "sites": [["Ba", "2a", 0, 0, 0], ["Ba", "4e", 0, 0, 0.1617], ["Dy", "4e", 0, 0, 0.4146], ["O", "2b", 0, 0, 0.5], ["O", "8g", 0, 0.5, 0.0968], ["Cl", "4e", 0, 0, 0.2948]], "relaxed_in": "r²SCAN", "starting_structure": "a calculated one from the Open Quantum Materials Database"}, "values": {"static_permittivity": null, "electronic_permittivity": 3.64, "ionic_permittivity": null, "refractive_index": 1.91, "principal_refractive_indices": [1.892, 1.914, 1.914], "birefringence": 0.023, "reflectance_below_the_gap": 0.097, "electronic_polarisability_Å3_per_formula_unit": 27.2, "static_permittivity_tensor": null, "electronic_permittivity_tensor": [[3.66, 0, 0], [0, 3.66, 0], [0, 0, 3.58]], "born_charges_e": [{"site": "Ba1", "mean": 2.61, "tensor": [[2.68, 0, 0], [0, 2.68, 0], [0, 0, 2.47]]}, {"site": "Ba2", "mean": 2.62, "tensor": [[2.64, 0, 0], [0, 2.64, 0], [0, 0, 2.59]]}, {"site": "Dy", "mean": 3.69, "tensor": [[3.95, 0, 0], [0, 3.95, 0], [0, 0, 3.17]]}, {"site": "O1", "mean": -2.36, "tensor": [[-1.81, 0, 0], [0, -1.81, 0], [0, 0, -3.46]]}, {"site": "O2", "mean": -2.54, "tensor": [[-3.51, 0, 0], [0, -2.31, 0], [0, 0, -1.81]]}, {"site": "Cl", "mean": -1.36, "tensor": [[-1.21, 0, 0], [0, -1.21, 0], [0, 0, -1.65]]}], "infrared_active_frequencies_cm-1": [-47, 71, 100, 118, 127, 155, 167, 211, 301, 465, 691], "permittivity_that_each_adds": null, "other_optical_frequencies_cm-1": [45, 96, 115, 141, 166, 175, 187, 189, 210, 379, 464], "highest_polar_longitudinal_frequency_cm-1": 726}, "ground_state": {"method": "r²SCAN", "program": "our DFT code", "energy_above_hull_meV_per_atom": 0, "magnetic_order_without_4f_moments": "none"}, "notes_on_the_results": {"notes": ["The static permittivity is too unsure to count as a result. A vibration at Γ is imaginary, at 47i cm⁻¹, so in r²SCAN the crystal would distort, unless zero-point motion or heat holds it. The ions' response holds only at a minimum. Moving the atoms along the vibration at 47i cm⁻¹ would lower the space group to Imm2 or Fmm2, or further, depending on how its components are combined. From the electrons and the real vibrations alone, the static permittivity would be 13.6 in the plane of a and b and 17.5 along c, with a mean of 14.9. That leaves out a polar vibration that came out imaginary or at zero, so a real crystal's value may be far higher for a field along that vibration's dipole.", "The lowest optical vibration's kinetic energy is 77% Ba and 20% O, and the highest one's 96% O.", "By site, the lowest vibration's kinetic energy is 73% Ba1 and 17% O1.", "The structure's symmetry forbids piezoelectricity."]}, "run_times": {"this_property": ["Our DFT code, r²SCAN DFPT Γ-point phonons, permittivity and Born charges with their ground state (12 atoms, 49 k-points, 128-point k-mesh for the field's response in a reduced basis, 320-point k-mesh for the sum of the electric susceptibility): 3.9 min on 16 vCPUs (AMD EPYC)."]}}